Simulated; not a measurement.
{"step": "CH2C(O)CHC(C)O* → CC(O)CHCO* + CH2*", "face": "Co(0001)", "about": "Part of a network of reactions for the thermal atomic layer deposition of Co on itself. The slab was cut from the crystal at rev-vdW-DF2's lattice (a = 2.478, c = 4.003 Å), and is 6.0 Å thick, with its lowest 50% of atoms held. It's a magnet in rev-vdW-DF2, with up to 1.7 μB on an atom, and the learned potentials that proposed its structures take no spin. In rev-vdW-DF2's tests of this slab with Cl, CO and an adatom, a finer k-mesh than the energies' moved an energy of adsorption by up to 0.02 eV (1.2%), a wider cell (where the site was the same) by 0.01 eV (0.7%), and more held layers by 0.02 eV (0.9%), where the percentages are of those energies' mean size. r²SCAN+rVV10 makes the clean slab a stronger magnet than rev-vdW-DF2 does (1.80 μB an atom against 1.67), and can stand apart on it: counted from CH₄ and H₂, it puts a C atom 0.67 eV higher, against at most 0.13 on the pure metals without spin.", "method": "Plane-wave PAW DFT in our DFT code. rev-vdW-DF2 made the structures and vibrations, from starts that learned potentials proposed, and r²SCAN+rVV10, optB88-vdW and RPBE are single points on those structures. optB88-vdW is close kin to rev-vdW-DF2, so their agreement shows little, and RPBE has no dispersion, so it binds large fragments too weakly. A star marks what is adsorbed. Each fragment is alone in its cell on a clean face, where a film that grows is crowded and rough. Energies are electronic, with no zero-point energy unless they say so. The slab is Co64, with its lowest 32 atoms held, in a cell of 0.85 nm² by 22.5 Å, with a dipole correction. Its k-mesh is 2×2 shifted for structures and 3×3 shifted for energies, which are extrapolated from a Gaussian smearing of 0.2 eV. Each energy had a search for lower electronic states. rev-vdW-DF2's also tested for a magnet, and the other methods have spin only where it found one. Wavenumbers are with the slab held still, so by the reduced mass the stretch of a bond to one of its atoms is too low, by up to about half where that atom is much the lighter. Reactants and products are each at their lowest found, and apart, from runs that aren't among those timed here. Atoms count as bonded within 1.22 times the sum of their covalent radii plus 0.1 Å, and hollows of different stacking aren't told apart.", "search": "The learned potential PET-MAD began 18 scans and 40 guesses with the bonds half made, and refined the lowest, which it also tried at 24 other places. Another learned potential climbed from 32 copies of the lowest tops. DFT tried 3 of the lowest paths, and a lower one may exist. Moves between sites and conformers are taken to be faster than the step. One calculator jumped between all these structures, which is the likely cause of any warning on its trajectory's energy.", "known_errors": ["Against 15 barriers of small molecules on Ru, Rh, Ir and NiAl, derived from measurements (three are those of functionals that match molecular beams, one of them RPBE), the mean absolute error was 0.41 eV (46% of the mean size) in rev-vdW-DF2, 0.50 (55%) in r²SCAN+rVV10, 0.35 (39%) in optB88-vdW and 0.16 (18%) in RPBE. On average rev-vdW-DF2 put the 7 from the gas 0.56 eV (77%) too low, the 5 splittings on the surface 0.29 eV (31%) too low and the 3 recombinations 0.28 eV (22%) too high. In rev-vdW-DF2, 29 differences between them of over 0.2 eV (0.87 on average) were 58% off, and 86% had the right sign. So rev-vdW-DF2 missed our pass mark (0.2 eV and 25%, with differences under 50% off and 85% right in sign). RPBE met it. Trends between faces are barely tested. No measured case had a halogen, a precursor or a large ligand, or was on Mo or a silicide.", "A random 162 steps were searched again on PET-MAD alone, about three times as hard and from another seed. In rev-vdW-DF2 its top was over 0.1 eV lower (about 14% of a typical barrier) in 24, and that much higher in 11. Only 10 of the lower ones were converged saddles that lead to the products, and those were at most 0.5 eV lower.", "As a test of the program alone, VASP made r²SCAN+rVV10 single points on the same structures for 1099 steps of smaller fragments without spin. Its barriers differed from our DFT code's by a mean 0.004 eV (0.6% of their mean size), and by at most 0.03."], "outcome": "The top is a saddle that was converged on DFT's forces, with a negative curvature along its mode. DFT relaxations from its two sides gave the structures before and after it. Those could stop at 0.05 eV/Å, so either may be a shelf and no true minimum.", "top_above_the_reactants_eV": {"rev-vdW-DF2": 0.98, "r²SCAN+rVV10": 1.36, "optB88-vdW": 1.02, "RPBE": 1.0, "range": "0.38 eV, 35% of their mean size (0.38 eV without RPBE)"}, "reaction_energy_eV": {"rev-vdW-DF2": 0.73, "r²SCAN+rVV10": 1.36, "optB88-vdW": 0.77, "RPBE": 0.57, "range": "0.79 eV, 92% of their mean size (0.63 eV without RPBE)", "signs": "agree"}, "rates": {"about": "By transition-state theory, at kT/h over the highest in free energy of the top and the two sides, with no tunnelling, diffusion or count of equivalent paths. Where two fragments meet, a constant is per site, and is to be multiplied by both coverages. The adsorbate's atoms vibrate harmonically on a rigid slab, with imaginary modes and those under 50 cm⁻¹ raised to that, which understates the entropy of what is loosely bound.", "°C": [200, 300, 400], "forward": {"rev-vdW-DF2_zero_point_change_to_the_top_eV": -0.12, "rev-vdW-DF2_prefactor_over_the_top_at_300_°C_per_s": "1.5e+13", "log10_rate_constant_per_s": {"rev-vdW-DF2": [3.9, 5.6, 6.8], "r²SCAN+rVV10": [-0.2, 2.2, 3.9], "optB88-vdW": [3.5, 5.2, 6.5], "RPBE": [3.7, 5.4, 6.6], "range": [4.1, 3.4, 2.9], "range_without_RPBE": [4.1, 3.4, 2.9]}}, "backward": {"rev-vdW-DF2_zero_point_change_to_the_top_eV": 0.03, "rev-vdW-DF2_prefactor_over_the_top_at_300_°C_per_s": "1.7e+12", "log10_rate_constant_per_s": {"rev-vdW-DF2": [9.4, 9.8, 10.2], "r²SCAN+rVV10": [11.9, 11.9, 12.0], "optB88-vdW": [9.2, 9.7, 10.1], "RPBE": [7.3, 8.2, 8.8], "range": [4.6, 3.7, 3.2], "range_without_RPBE": [2.7, 2.2, 1.9]}}}, "in_rev-vdW-DF2": {"apart": {"CH2C(O)CHC(C)O*": "C to 3 Co; C to 1 Co (×3); O to 1 Co; C to 2 Co; O to 2 Co", "CH2*": "C to 3 Co; H to 1 Co", "CC(O)CHCO*": "C to 3 Co (×2); C to 1 Co (×2); O to 1 Co"}, "along_the_path": {"before": {"eV_against_the_top_on_the_structures_mesh": -0.86, "parting_C6–C7_Å": 1.43, "bonded": "C to 3 Co; C to 1 Co (×4); O to 1 Co; O to 2 Co"}, "top": {"eV_against_the_top_on_the_structures_mesh": 0.0, "parting_C6–C7_Å": 2.04, "bonded": "C to 3 Co (×2); C to 1 Co (×2); O to 1 Co (×2); C to 2 Co"}, "after": {"eV_against_the_top_on_the_structures_mesh": -0.19, "parting_C6–C7_Å": 2.59, "bonded": "C to 3 Co (×2); C to 1 Co (×2); O to 1 Co; C to 2 Co; H to 1 Co; O to 2 Co"}}, "at_the_top": {"bonds_to_the_slab_Å": {"C1–Co(s)": [1.86, 1.88, 1.91], "C2–Co(s)": [2.05], "O3–Co(s)": [1.94], "C4–Co(s)": [2.18], "C6–Co(s)": [1.89, 2.27], "C7–Co(s)": [1.95, 2.09, 2.11], "O10–Co(s)": [2.06]}, "own_bonds_Å": {"C1–C2": 1.46, "C2–O3": 1.32, "C2–C4": 1.45, "C4–C6": 1.45, "C6–O10": 1.31}, "bader_charge_e": -1.87, "bader_charges_e": {"C1": -0.54, "C2": 0.63, "O3": -1.05, "C4": -0.12, "C6": 0.51, "C7": -0.48, "O10": -1.07}, "work_function_eV": {"clean": 5.21, "with_it": 5.04}, "d_band_centre_of_the_bonded_atoms_when_clean_eV": -1.39, "moment_of_the_cell_μB": {"clean": 106.89, "with_it": 103.51}, "largest_move_of_a_slab_atom_Å": 0.14, "wavenumbers_cm-1": "347i 142 161 215 266 295 315 326 342 381 425 492 504 530 585 590 660 748 779 865 915 1045 1090 1212 1246 1288 1306 2794 2928 3040", "structure_Å": "C1 0.00 0.00 1.21; C2 1.30 -0.02 1.88; O3 2.03 1.08 1.98; C4 1.90 -1.33 2.05; H5 1.36 -2.13 2.57; C6 3.25 -1.61 1.60; C7 4.74 -0.21 1.47; H8 5.46 -0.86 2.02; H9 4.39 0.58 2.16; O10 3.80 -2.79 1.79; Co(s) -1.30 -0.83 0.14; Co(s) -0.10 1.39 -0.02; Co(s) 1.21 -0.89 0.03; Co(s) 2.39 1.38 0.10; Co(s) 3.68 -0.80 -0.06; Co(s) 2.44 -3.01 0.00; Co(s) 4.91 1.31 0.05; Co(s) 6.17 -0.80 0.04; Co(s) 4.92 -3.02 0.07"}}, "doubts": ["Some of these results are doubtful; see the notes after them."], "notes_on_the_results": {"doubts": ["CH2C(O)CHC(C)O* changes the cell's moment by -2.6 μB in rev-vdW-DF2, but by -0.3 in r²SCAN+rVV10, so their magnetic states may differ.", "The top changes the cell's moment by -3.4 μB in rev-vdW-DF2, but by -0.8 in r²SCAN+rVV10, so their magnetic states may differ."]}, "run_times": ["a search for a fragment's poses with the learned potential PET-MAD (74 atoms): 783 s on 16 vCPUs (Intel Xeon).", "a search for a step's saddles with the learned potential PET-MAD (74 atoms): 900 s on 16 vCPUs (Intel Xeon).", "rev-vdW-DF2 search for a saddle and its ends in our DFT code, with the learned potential PET-MAD choosing the steps (74 atoms): 1,588 s on 16 vCPUs (AMD EPYC).", "rev-vdW-DF2 relaxation of a slab in our DFT code (64 atoms): 82 s on 16 vCPUs (Intel Xeon).", "rev-vdW-DF2 single point on a slab in our DFT code, with a search for lower electronic states, 3 runs (64 to 74 atoms): 138 to 548 s each on 16 vCPUs (Intel Xeon).", "r²SCAN+rVV10 single point on a slab in our DFT code, with a search for lower electronic states, 2 runs (64 to 74 atoms): 241 to 422 s each on 16 vCPUs (AMD EPYC).", "optB88-vdW single point on a slab in our DFT code, with a search for lower electronic states, 2 runs (64 to 74 atoms): 148 to 277 s each on 16 vCPUs (AMD EPYC, Intel Xeon).", "RPBE single point on a slab in our DFT code, with a search for lower electronic states, 2 runs (64 to 74 atoms): 124 to 283 s each on 16 vCPUs (AMD EPYC, Intel Xeon).", "searches for saddles and their ends with a learned potential, and not DFT (74 atoms): 15 s on one shared H100.", "rev-vdW-DF2 force constants of an adsorbate by finite differences in our DFT code, 2 runs (74 atoms): 940 to 1,362 s each on 16 vCPUs (AMD EPYC, Intel Xeon)."]}